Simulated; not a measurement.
{"step": "As–H + H on an anion → bare As + H₂, in a cell of charge +1", "site": "a dangling bond on As, backed by two Ga and one As", "place": "1.6 Å into the GaAs from interface 2, the lower As-terminated (001) face of GaAs under Al₂O₃", "stack": "Al₂O₃ on As-terminated GaAs(001)", "series": ["H that takes the H off one passivated site (at H108, a dangling bond on As, backed by two Ga and one As) in a stack of Al₂O₃ on As-terminated GaAs(001), by that H", "the step X–H + H on an anion → bare X + H₂, in a cell of charge +1 (X is the site's own atom), at the dangling bonds in a stack of Al₂O₃ on As-terminated GaAs(001)"], "model": "The clean cell has 242 atoms and is 11.3 × 11.3 Å in the plane. It repeats 19 Å of GaAs and 12 Å of amorphous Al₂O₃, with no vacuum. The cell is a periodic stack of 19 Å of GaAs(001), at its own r²SCAN lattice in the plane, and 12 Å of amorphous Al₂O₃, of about 3.1 g/cm³. The channel's two faces have 12 As–Al and 4 As–H bonds, and 4 As–As between their own atoms. The film has just enough oxygen to close every shell. The learned potentials NEP89 and PET-MAD melted the film and cooled it over about 110 ps, with restraints that kept the faces' chosen bonds, the layers and a small dipole, and kept it from crystallising. It was chosen from several such quenches for a clean gap and a weak field in the channel, in r²SCAN. r²SCAN made and undid 24 defects in it, to let it settle, and relaxed its atoms and its period. A real interface has many local structures, and this is only one model. Its faces' As was allowed to bond to the film's metal but not to O, which sets a large dipole. Eight As atoms there are threefold. In HSE06 the film's bands, and probably its defects' levels with them, lie 1.0 eV lower against the channel than on a cation-terminated (001) face, and the barrier for electrons is 0.4 eV in place of 1.4. Measured barriers are nearer the latter.", "method": "Plane-wave PAW DFT in our DFT code, with waves that fade out about a cutoff of 510 eV and end at 561, the one k-point (¼, ¼, ¼) and 0.01 eV of Gaussian smearing. A model of springs sketched routes for this step, with its possible partners and the sides from which they meet. PET-MAD and another learned potential followed those, and proposed 6 routes. The meta-GGA r²SCAN took a single point at each one's top, and relaxed the ends of each, with all atoms free in a fixed lattice. It ran a climbing-image nudged elastic band of five inner images on 2 of them, and the one with about the lowest top is given, with a preference for the named bonds and for low ends. The screened hybrid HSE06 then relaxed that route's ends and band again. The values in the double range-separated hybrid HISS are single points on HSE06's structures. A charge's periodic images are removed by this study's own solution of Komsa and Pasquarello's model for layered dielectrics. A band edge is the bulk's in the same functional, lined up by the potential in its layer. Every functional's start, top and end were solved with a search for lower electronic states. This is one step at one site of one model, and another mechanism can be lower. The energies have no vibrations, tunnelling or temperature.", "known_errors": "Against 10 measured activation energies of H₂'s reaction with dangling bonds and of the H's loss, with zero-point terms, HSE06 was 0.35 eV off on average (16% of their size). That missed our marks, but beat predicting no change between like cases. The others' mean misses were: HISS 0.36 eV (17%), r²SCAN 0.39 eV (18%). At the Si and Ge of a channel, its barriers counted from H₂ in the gas were on average 0.33 eV too low (21%), and its energies to free an H atom 0.48 eV too high (18%). Some of the measured barriers count from H₂ dissolved in the oxide, which could move that first error by 0.1 eV (6%) either way. Those are all in Si, SiGe, SiC or SiO₂, and no other material's, passivant's or step's energy was checked. This stack's HSE06 barrier for holes from GaAs into amorphous Al₂O₃, as a mean over its interfaces, is 1.01 eV (36%) over the median of 3 laboratories' measurements, which span 0.7 eV. This stack's HSE06 barrier for electrons from the valence edge of GaAs into amorphous Al₂O₃, as a mean over its interfaces, is 1.87 eV (54%) under the median of 2 laboratories' measurements. In 162 cases drawn at random, a wider search from another seed found a top over 0.1 eV lower in r²SCAN for 11, by up to 1.05 eV (65% of its barrier). In 124 cases, VASP's r²SCAN barrier on the same structures differed by 0.01 eV on average (0.9%).", "notes": ["In HSE06 and r²SCAN the step between the relaxed ends differs from its name, as As6–H107 also forms.", "In HSE06 and r²SCAN the program warned that an end may lie above its minimum, which would make the barrier from it too low.", "In HSE06 the path passes a well of at least 0.96 eV, so it is more than one step, and only one of its tops was climbed.", "In HSE06 the path dips at least 0.62 eV under its end on that side of the top, so the barrier from that dip is higher.", "In r²SCAN the path passes a well of at least 0.62 eV, so it is more than one step, and only one of its tops was climbed.", "In r²SCAN the path dips at least 0.60 eV under its end on that side of the top, so the barrier from that dip is higher.", "In HSE06, HISS and r²SCAN the end has a hole in the stack's own bands, or on atoms further from the site. Its energy then may depend on this thin cell, so no barrier or reaction energy uses it."], "conventions": "The reaction energy is the end's less the start's. Each is this route's own local minimum, with the reactants or the products side by side, and their lowest form can lie well under it. Atoms keep their numbers in the clean stack, but for added ones and the site's own H, which follow those, and z runs across the layers. Each near atom is given in one periodic image, so a bond may cross the cell's edge. An IAO charge is an atom's charge in our DFT code's intrinsic atomic orbitals. This thin cell's gap is wider than the bulk's, so it can hold a carrier on atoms that it would leave in a thick layer.", "bonds_in_HSE06": {"broken": ["As5–H243", "As7–Al211", "O240–H244"], "formed": ["As6–H107", "O132–Al174", "Al211–O240", "H243–H244"]}, "barrier_eV": {"HSE06": 0.78, "HISS": 0.92, "r²SCAN": 0.65}, "agreement_of_the_functionals": {"spread_of_the_barrier": "0.27 eV, or 35% of HSE06's barrier"}, "paths": {"HSE06": {"distance_along_it_angstrom": [0.0, 1.69, 3.24, 4.86, 6.5, 7.39, 8.19], "uncorrected_energy_eV": [0.0, 0.77, -0.78, 0.17, -0.14, -0.13, -0.16], "lengths_angstrom": {"As5–H243": [1.51, 1.7, 3.0, 3.15, 2.83, 2.76, 2.87], "As6–H107": [2.73, 2.75, 2.41, 2.21, 1.74, 1.75, 1.75], "As7–Al211": [2.55, 2.56, 2.56, 3.47, 3.45, 3.42, 3.43], "O132–Al174": [2.51, 2.26, 2.2, 2.1, 2.1, 2.09, 2.09], "Al211–O240": [3.35, 3.26, 3.19, 1.98, 1.82, 1.82, 1.82], "O240–H244": [0.99, 0.98, 0.97, 1.07, 2.38, 2.96, 3.3], "H243–H244": [2.38, 1.79, 2.12, 1.27, 0.75, 0.75, 0.75]}}, "r²SCAN": {"distance_along_it_angstrom": [0.0, 1.61, 3.2, 4.7, 6.09, 6.75, 7.93], "uncorrected_energy_eV": [0.0, 0.65, -0.75, -0.13, -0.15, -0.19, -0.16], "lengths_angstrom": {"As5–H243": [1.51, 1.67, 3.0, 3.13, 2.82, 2.76, 2.31], "As6–H107": [2.75, 2.75, 2.42, 2.3, 1.71, 1.72, 1.72], "As7–Al211": [2.55, 2.56, 2.56, 3.37, 3.48, 3.44, 3.49], "O132–Al174": [2.59, 2.54, 2.28, 2.12, 2.11, 2.1, 2.13], "Al211–O240": [3.38, 3.31, 3.21, 2.05, 1.83, 1.83, 1.82], "O240–H244": [0.99, 0.98, 0.97, 1.0, 2.22, 2.51, 3.09], "H243–H244": [2.37, 1.79, 2.12, 1.56, 0.75, 0.75, 0.76]}}}, "hydrogen's_vibrations_in_r²SCAN": {"moving_atoms_with_all_others_held": ["H107", "H243", "H244"], "harmonic_modes_per_cm": {"start": [440, 551, 598, 606, 629, 1123, 2106, 2187, 3061], "top": ["485i", 525, 546, 595, 664, 1057, 1297, 2114, 3266], "end": [136, 180, 267, 381, 440, 587, 613, 1351, 3930]}, "zero_point_energy_to_add_eV": {"barrier": {"H": -0.077, "D": -0.054}, "reverse_barrier": {"H": 0.135, "D": 0.096}, "reaction_energy": {"H": -0.212, "D": -0.15}}}, "rates": {"about": "Estimates as (kT/h) exp(−barrier/kT), with any zero-point term above, and with no entropy or tunnelling. They are for atoms that already lie as at that end, so the supply of a reactant isn't in them. A barrier under 0.15 eV has none, nor has a path with no top between its ends, or an end that is held or that lies over a dip. The isotope ratio is from the harmonic partition functions of the modes above. An error of 0.1 eV is a factor of 18 at 125 °C, and of 6 at 400 °C.", "forward at 125 °C": {"log10_per_second": {"HSE06": 4.0, "HISS": 2.2, "r²SCAN": 5.7}, "spread_in_decades": 3.5, "rate_over_that_with_D_for_every_moving_H": 2.2}, "forward at 400 °C": {"log10_per_second": {"HSE06": 7.9, "HISS": 6.8, "r²SCAN": 8.9}, "spread_in_decades": 2.1, "rate_over_that_with_D_for_every_moving_H": 1.7}}, "electrons_in_HSE06": {"gap of GaAs, eV": 1.25, "start": {"iao_charges": {"H243": -0.05, "H244": 0.38, "As5": 0.19, "O240": -0.78}}, "top": {"iao_charges": {"H243": 0.0, "H244": 0.38, "As5": -0.02, "O240": -0.77}, "localised orbitals over the valence edge of GaAs": [{"eV": 0.63, "spin": "both", "filling": 0.0, "largest_shares": {"As4": 0.15, "As5": 0.14, "As6": 0.09, "H243": 0.08}}]}, "end": {"iao_charges": {"H243": 0.03, "H244": 0.01, "As5": -0.12, "O240": -0.9}}}, "ends_in_HSE06": {"start": [{"atom": "H243", "bonds_angstrom": {"As5": 1.51}}, {"atom": "H244", "bonds_angstrom": {"O240": 0.987}}, {"atom": "As5", "bonds_angstrom": {"H243": 1.51, "As4": 2.454, "Ga14": 2.532, "Ga13": 2.542}, "bond_angles_degrees": [99.9, 106.2, 106.4, 108.5, 110.4, 123.1]}, {"atom": "O240", "bonds_angstrom": {"H244": 0.987, "Al118": 1.807, "Al179": 1.905}, "bond_angles_degrees": [110.3, 113.9, 135.2]}], "end": [{"atom": "H243", "bonds_angstrom": {"H244": 0.751}}, {"atom": "H244", "bonds_angstrom": {"H243": 0.751}}, {"atom": "As5", "bonds_angstrom": {"As4": 2.459, "Ga14": 2.483, "Ga13": 2.544}, "bond_angles_degrees": [98.6, 103.1, 106.9]}, {"atom": "O240", "bonds_angstrom": {"Al118": 1.766, "Al211": 1.823, "Al179": 1.939}, "bond_angles_degrees": [96.4, 114.2, 136.0]}]}, "near_atoms_in_HSE06_angstrom": {"start": {"H244": [-0.01, 0.16, -0.01], "O240": [-0.11, -0.44, -0.79], "H243": [-2.01, -0.65, 0.98], "Al118": [1.47, -0.66, -1.63], "Al179": [-1.92, -0.89, -1.18], "As6": [0.73, 2.07, 1.46], "O225": [2.44, 0.74, -1.17], "O130": [-2.66, 0.94, -0.88], "As5": [-2.39, -0.78, 2.43], "Al180": [1.77, 2.53, -0.87], "O202": [-0.46, 3.14, -0.94], "O198": [-1.46, -2.76, -0.65], "Al153": [-2.08, 2.59, -1.15], "O204": [2.53, -2.05, -1.18], "Al211": [-0.21, -3.55, 0.47], "O200": [-1.91, -1.06, -2.89], "O145": [1.43, -0.49, -3.38], "Ga14": [-0.35, -1.75, 3.59], "Ga9": [2.25, 1.13, 3.1], "O235": [-3.7, -1.28, -0.82], "O150": [0.57, -4.14, -1.16], "Al209": [-4.41, 0.36, -1.14], "Ga16": [-0.27, 3.86, 2.9], "Ga13": [-3.57, 1.32, 3.24], "Al224": [-4.27, -2.77, -0.09], "As4": [-4.1, -2.53, 2.28], "H107": [2.45, 4.11, 2.03], "As7": [-1.43, -5.41, 1.71], "O132": [4.25, -1.86, -3.39], "Al174": [-5.27, -3.43, -4.12]}, "top, those over 0.1 Å from the start": {"H244": [0.0, 0.0, 0.0], "H243": [-1.05, 0.44, 1.38], "As6": [0.65, 2.02, 1.54], "As5": [-2.12, -0.54, 2.27], "O202": [-0.43, 3.05, -0.98], "Ga16": [-0.34, 3.89, 2.98], "As4": [-3.97, -2.38, 2.21], "H107": [2.4, 4.07, 2.11], "O132": [4.34, -1.98, -3.46]}, "end, those over 0.1 Å from the start": {"H244": [-0.49, 1.25, 1.64], "O240": [-0.05, -1.01, -0.72], "H243": [-0.17, 0.88, 1.07], "As6": [1.4, 2.94, 1.75], "O225": [2.28, 0.77, -1.14], "As5": [-2.3, -0.83, 1.95], "Al180": [1.73, 2.53, -1.06], "O202": [-0.31, 2.94, -0.94], "O198": [-1.77, -2.86, -0.67], "O204": [2.69, -2.01, -1.23], "Al211": [-0.11, -2.62, 0.12], "O200": [-1.87, -0.93, -2.85], "Ga14": [-0.52, -1.65, 3.49], "Ga9": [2.41, 1.12, 3.24], "O235": [-3.76, -1.27, -0.9], "O150": [0.55, -3.74, -1.23], "Ga16": [-0.47, 4.16, 3.13], "Ga13": [-3.44, 1.12, 3.11], "Al224": [-4.11, -2.83, -0.16], "H107": [2.59, 3.79, 2.72], "As7": [-1.42, -5.31, 1.81], "O132": [4.42, -2.04, -3.53], "Al174": [-5.37, -3.35, -4.08]}}, "other_routes_in_r²SCAN": ["Its top lies 0.11 eV over the given one's, and in it As6–H107 also forms."], "run_times": ["r²SCAN relaxation in our DFT code (242 atoms): 146 s on 16 vCPUs (AMD EPYC).", "r²SCAN single point with a search for lower states in our DFT code, 5 runs (241 to 243 atoms): 100 to 633 s each on 32 vCPUs (AMD EPYC).", "sketches of the reaction's routes from a model of springs: 4 s on 2 vCPUs (AMD EPYC).", "searches for saddles and their ends with a learned potential, and not DFT (243 atoms): 56 s on one shared H100.", "r²SCAN single point in our DFT code, 6 runs (243 atoms): 92 to 140 s each on 16 vCPUs (AMD EPYC 9755, Intel Xeon 6975P-C).", "r²SCAN relaxation of a reaction's end in our DFT code, 15 runs (241 to 243 atoms): 155 to 1,082 s each on 16 vCPUs (AMD EPYC, AMD EPYC 9755, Intel Xeon, Intel Xeon 6975P-C, Intel Xeon Platinum 8488C).", "search of the reaction's routes with the learned potential PET-MAD (243 atoms): 625 s on 16 vCPUs (Intel Xeon).", "r²SCAN elastic band in our DFT code, 2 runs (243 atoms): 677 to 1,444 s each on 32 vCPUs (AMD EPYC, Intel Xeon).", "HSE06 relaxation in our DFT code (242 atoms): 32 s on one H200.", "HSE06 single point with a search for lower states in our DFT code (242 atoms): 48 s on one H200.", "HSE06 relaxation of a reaction's end in our DFT code, 2 runs (243 atoms): 621 to 2,048 s each on 32 vCPUs (AMD EPYC, Intel Xeon).", "HSE06 elastic band in our DFT code (243 atoms): 177 s on one H100.", "HSE06 single point with a search for lower states in our DFT code, 3 runs (243 atoms): 1,020 to 1,614 s each on 32 vCPUs (AMD EPYC, Intel Xeon).", "HSE06 relaxation of a reaction's end in our DFT code (241 atoms): 52 s on one H100.", "HSE06 single point with a search for lower states in our DFT code (241 atoms): 63 s on one H100.", "HISS single point with a search for lower states in our DFT code, 3 runs (243 atoms): 997 to 2,471 s each on 32 vCPUs (AMD EPYC, Intel Xeon).", "HISS single point with a search for lower states in our DFT code (242 atoms): 74 s on one H200.", "HISS single point with a search for lower states in our DFT code (241 atoms): 83 s on one H100.", "r²SCAN displacements of hydrogen in our DFT code, 3 runs (243 atoms): 698 to 1,164 s each on 16 vCPUs (AMD EPYC)."]}